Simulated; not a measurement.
{"formula": "MnInF4", "space_group": "P-1", "property": "Bader charges", "method": {"name": "r²SCAN+U (U = 1.7 eV on Mn), with Bader's analysis of the density", "program": "our DFT code", "known_error": "In our tests on over 100 crystals, our DFT code's and VASP's mean charges of an element differed by 0.01 e in the median, and by about 0.3 e at most, in perchlorates, where our DFT code's match a calculation with all the electrons."}, "notes": ["A Bader charge is not an oxidation state: in a salt it's usually smaller, and in an alloy it also counts how the atoms share the space.", "Our own script averages the atoms' charges, and gives any maximum of the density on a bond between two like atoms of a non-metal or metalloid to those atoms.", "The remaining notes are on the crystal's structure and ground state.", "In our tests on five chlorides and bromides, the gap in r²SCAN with a U was up to 1.5 eV too narrow. We have tested no fluoride, whose gap may be several eV too narrow.", "r²SCAN+U can choose the wrong magnetic order, or give one to a crystal that really has none."], "structure": {"cell": {"a": 5.142, "b": 5.072, "c": 6.855, "alpha": 106.76, "beta": 111.11, "gamma": 99.29}, "sites": [["Mn", "1a", 0, 0, 0], ["Mn", "1e", 0.5, 0.5, 0], ["In", "2i", 0.1961, 0.7278, 0.4948], ["F", "2i", 0.0655, 0.0718, 0.7251], ["F", "2i", 0.1213, 0.6256, 0.8991], ["F", "2i", 0.4318, 0.2396, 0.1935], ["F", "2i", 0.4955, 0.7914, 0.3511]], "relaxed_in": "r²SCAN+U (U = 1.7 eV on Mn)", "starting_structure": "a calculated one from the Alexandria database"}, "values": {"mean_charges_e": {"Mn": 1.66, "In": 1.57, "F": -0.81}, "mean_basin_volumes_Å3": {"Mn": 10.0, "In": 15.8, "F": 12.6}}, "ground_state": {"method": "r²SCAN+U", "program": "our DFT code", "energy_above_hull_meV_per_atom": 54, "magnetic_order": "antiferromagnetic"}, "run_times": {"this_property": ["Our DFT code, r²SCAN+U single point with Bader charges (24 atoms, 162 k-points, spin-polarised): 50 s on 16 vCPUs (AMD EPYC)."]}}